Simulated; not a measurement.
{"formula": "Y3CuO6", "space_group": "P-1", "property": "a calculation that gave no result", "of": {"calculation": "the study of a defect", "settings": {"put": "Yb", "on": "Y", "light": true}}, "method": {"name": "the study of a defect, for the crystal as relaxed in r²SCAN", "program": "VASP 6.6.1"}, "notes": ["The remaining notes are on the crystal's structure and ground state.", "In our tests on oxides and fluorides of Cu or Ag that is beyond divalent, the gap in r²SCAN was typically 45 to 65% narrower than HSE06's, which may itself be too wide."], "structure": {"cell": {"a": 3.579, "b": 5.394, "c": 6.826, "alpha": 91.11, "beta": 102.29, "gamma": 91.53}, "sites": [["Y", "1a", 0, 0, 0], ["Y", "2i", 0.3908, 0.468, 0.73], ["Cu", "1b", 0, 0, 0.5], ["O", "2i", 0.1236, 0.8049, 0.302], ["O", "2i", 0.1499, 0.2904, 0.388], ["O", "2i", 0.4798, 0.7428, 0.9788]], "relaxed_in": "r²SCAN", "starting_structure": "a calculated one from the Open Quantum Materials Database"}, "ground_state": {"method": "r²SCAN", "program": "our DFT code", "energy_above_hull_meV_per_atom": 20, "magnetic_order": "none"}, "notes_on_the_results": {"notes": ["Its levels aren't settled, since at a charge of +1 and −1 a run didn't finish or didn't settle."]}, "run_times": {"this_calculation": ["Our DFT code, r²SCAN single point (10 atoms, 84 k-points): 9 s on 4 vCPUs (AMD EPYC).", "Our DFT code, HSE06 single point with band energies (10 atoms, 128 k-points, bands at 1 k-point): 2.6 min on 16 vCPUs (AMD EPYC).", "Our DFT code, r²SCAN single point with band energies (10 atoms, 144 k-points, bands at 4 k-points): 10 s on 4 vCPUs (AMD EPYC).", "Our DFT code, r²SCAN DFPT Γ-point phonons, permittivity and Born charges with their ground state (10 atoms, 192 k-points, further k-points of its own for the field's response): 38 s on 16 vCPUs (Intel Xeon)."]}}